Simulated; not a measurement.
{"formula": "Ra2Ti6O11N2", "space_group": "Cm", "property": "electric field gradients and quadrupole couplings", "method": {"name": "r²SCAN", "program": "dft", "known_error": "In our tests on 74 crystals, 83 quadrupole couplings of various elements lay typically 10% from the measured ones, and within 25% four times in five, though small ones can be far off."}, "notes": ["The gradients are for atoms at rest. Vzz is the tensor's principal value of largest size. A coupling is the size of eQVzz/h, for the isotope's tabulated quadrupole moment Q (Stone, IAEA, INDC(NDS)-0833, 2021). A site's number counts its element's sites in the structure's order.", "We haven't compared a gradient at Ra1 and Ra2 with measurement, so the known error doesn't cover it.", "The values leave out spin–orbit coupling.", "The remaining notes are on the crystal's structure and ground state.", "Nearly all the compounds of Ra from which the hull is built are copies of like elements' compounds, so a missing competing phase is likelier than usual.", "The gap in r²SCAN is typically 20 to 30% too narrow, by our tests."], "caution": "Some of these results are doubtful; see the notes after them.", "values": {"sites": {"Ra1": {"Vzz_1e21_V_per_m2": 33.6, "asymmetry": 0.07}, "Ra2": {"Vzz_1e21_V_per_m2": 29.5, "asymmetry": 0.35}, "Ti1": {"Vzz_1e21_V_per_m2": 3.45, "asymmetry": 0.69, "isotope": "49Ti", "quadrupole_coupling_size_MHz": 20.6, "highest_NQR_line_MHz": 4.2}, "Ti2": {"Vzz_1e21_V_per_m2": 3.91, "asymmetry": 0.57, "isotope": "49Ti", "quadrupole_coupling_size_MHz": 23.4, "highest_NQR_line_MHz": 4.84}, "Ti3": {"Vzz_1e21_V_per_m2": 3.0, "asymmetry": 0.64, "isotope": "49Ti", "quadrupole_coupling_size_MHz": 17.9, "highest_NQR_line_MHz": 3.67}, "Ti4": {"Vzz_1e21_V_per_m2": -2.78, "asymmetry": 0.36, "isotope": "49Ti", "quadrupole_coupling_size_MHz": 16.6, "highest_NQR_line_MHz": 3.5}, "Ti5": {"Vzz_1e21_V_per_m2": -5.95, "asymmetry": 0.66, "isotope": "49Ti", "quadrupole_coupling_size_MHz": 35.5, "highest_NQR_line_MHz": 7.26}, "Ti6": {"Vzz_1e21_V_per_m2": -6.07, "asymmetry": 0.05, "isotope": "49Ti", "quadrupole_coupling_size_MHz": 36.2, "highest_NQR_line_MHz": 7.76}, "O1": {"Vzz_1e21_V_per_m2": -3.31, "asymmetry": 0.4, "isotope": "17O", "quadrupole_coupling_size_MHz": 2.05, "highest_NQR_line_MHz": 0.598}, "O2": {"Vzz_1e21_V_per_m2": 2.26, "asymmetry": 0.46, "isotope": "17O", "quadrupole_coupling_size_MHz": 1.4, "highest_NQR_line_MHz": 0.403}, "O3": {"Vzz_1e21_V_per_m2": 1.5, "asymmetry": 0.98, "isotope": "17O", "quadrupole_coupling_size_MHz": 0.927, "highest_NQR_line_MHz": 0.246}, "O4": {"Vzz_1e21_V_per_m2": 1.57, "asymmetry": 0.31, "isotope": "17O", "quadrupole_coupling_size_MHz": 0.974, "highest_NQR_line_MHz": 0.287}, "O5": {"Vzz_1e21_V_per_m2": 1.43, "asymmetry": 0.58, "isotope": "17O", "quadrupole_coupling_size_MHz": 0.882, "highest_NQR_line_MHz": 0.25}, "O6": {"Vzz_1e21_V_per_m2": 1.44, "asymmetry": 0.31, "isotope": "17O", "quadrupole_coupling_size_MHz": 0.893, "highest_NQR_line_MHz": 0.263}, "O7": {"Vzz_1e21_V_per_m2": -1.68, "asymmetry": 0.39, "isotope": "17O", "quadrupole_coupling_size_MHz": 1.04, "highest_NQR_line_MHz": 0.304}, "O8": {"Vzz_1e21_V_per_m2": 1.4, "asymmetry": 0.58, "isotope": "17O", "quadrupole_coupling_size_MHz": 0.868, "highest_NQR_line_MHz": 0.246}, "O9": {"Vzz_1e21_V_per_m2": -2.15, "asymmetry": 0.25, "isotope": "17O", "quadrupole_coupling_size_MHz": 1.33, "highest_NQR_line_MHz": 0.394}, "O10": {"Vzz_1e21_V_per_m2": 1.93, "asymmetry": 0.18, "isotope": "17O", "quadrupole_coupling_size_MHz": 1.2, "highest_NQR_line_MHz": 0.357}, "O11": {"Vzz_1e21_V_per_m2": -3.65, "asymmetry": 0.65, "isotope": "17O", "quadrupole_coupling_size_MHz": 2.26, "highest_NQR_line_MHz": 0.633}, "N1": {"Vzz_1e21_V_per_m2": -1.04, "asymmetry": 0.18, "Vzz_axis": "at 22° to its shortest bond (to Ti)", "isotope": "14N", "quadrupole_coupling_size_MHz": 0.515, "highest_NQR_line_MHz": 0.41}, "N2": {"Vzz_1e21_V_per_m2": 1.2, "asymmetry": 0.23, "Vzz_axis": "along b", "isotope": "14N", "quadrupole_coupling_size_MHz": 0.593, "highest_NQR_line_MHz": 0.48}}}, "structure": {"cell": {"a": 15.481, "b": 3.947, "c": 9.108, "beta": 98.67}, "sites": [["Ra", "2a", 0, 0, 0], ["Ra", "2a", 0.0955, 0, 0.5336], ["Ti", "2a", 0.3068, 0, 0.9921], ["Ti", "2a", 0.3709, 0, 0.3268], ["Ti", "2a", 0.4294, 0, 0.6717], ["Ti", "2a", 0.6772, 0, 0.8651], ["Ti", "2a", 0.7209, 0, 0.2022], ["Ti", "2a", 0.7886, 0, 0.5264], ["O", "2a", 0.1828, 0, 0.871], ["O", "2a", 0.2455, 0, 0.1904], ["O", "2a", 0.3045, 0, 0.5289], ["O", "2a", 0.379, 0, 0.8503], ["O", "2a", 0.4113, 0, 0.1469], ["O", "2a", 0.4679, 0, 0.4713], ["O", "2a", 0.5417, 0, 0.7624], ["O", "2a", 0.6222, 0, 0.0558], ["O", "2a", 0.6766, 0, 0.3795], ["O", "2a", 0.7104, 0, 0.6724], ["O", "2a", 0.9078, 0, 0.6532], ["N", "2a", 0.785, 0, 0.9979], ["N", "2a", 0.8404, 0, 0.3398]], "relaxed_in": "r²SCAN", "starting_structure": "a guess, made by putting other elements into another crystal's structure, with its cell estimated from like compounds, by learned potentials and a fit to DFT's volumes"}, "ground_state": {"method": "r²SCAN", "program": "dft", "energy_above_hull_meV_per_atom": 14, "magnetic_order": "none"}, "notes_on_the_results": {"notes": ["By Löwdin's projections, N1's p orbital along the axis of Vzz holds 1.41 electrons, and the two across it 1.39 each on average; N2's p orbital along the axis of Vzz holds 1.37 electrons, and the two across it 1.43 each on average. These counts move charge from anions to cations, so they compare only between sites with like neighbours, and to about 0.03 electron. In our tests an imbalance of under 0.2 electron followed the gradient poorly.", "Where the asymmetry is near 1, Vzz's sign and axis say little.", "The remaining notes are on the crystal's structure and ground state.", "The crystal's relaxation moved far from the starting structure."]}, "run_times": {"this_property": ["r²SCAN single point with electric field gradients (21 atoms, 144 k-points): 33 s on 16 vCPUs (Intel Xeon).", "r²SCAN single point (21 atoms, 144 k-points): 40 s on 16 vCPUs (Intel Xeon).", "Together these used 19 vCPU-minutes."]}}